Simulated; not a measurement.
{"series": "on hydroxylated α-Al₂O₃(0001), with 15.3 bridging OH per nm²: first AlL₃ binds at O–H and loses L as HL; and in this step H₂O replaces the grafted group's L with OH, releasing HL", "what_changes": "the ligand L", "about": "These values are gathered from the members' own records, and the series may have further members that aren't given here. A pair of members is compared in the methods that have both. The methods disagree on it if two put it in opposite orders, each by more than any stated margin, and it's otherwise too close to tell if one is within that margin. Signs are counted likewise. A percentage is null where the mean size is within the margin. Agreement between methods doesn't show that they're right.", "quantities": [{"quantity": "the barrier from the lowest earlier minimum on the surface to the saddle, in eV", "methods_and_checks": ["Plane-wave PAW DFT on slabs in the DFT code, with no zero-point terms. A learned potential proposed the structures, r²SCAN+rVV10 converged them, and any other method is a single point on those. This sort of step missed our check against measurements. Against 4 measured apparent activation energies, of silanes with silica's OH and of water with Al–CH₃, with zero-point terms added, r²SCAN+rVV10 was off by 0.27 eV on average (31% of their mean size), and too low in 2. On the same structures the error was 0.26 eV (30%) in HSE06-D3(BJ), 0.28 eV (33%) in rev-vdW-DF2, 0.48 eV (56%) in RPBE. Of 5 differences over 0.3 eV between those cases, r²SCAN+rVV10 had the right sign in 3, and was off by 0.45 eV (55%) on average. One reference was measured in supercritical CO₂, and one is our slope through two measured rates. No barrier of a metal precursor, or on a nitride, was checked. As a rough test of energies, one molecule's ligand exchanges in r²SCAN+rVV10 released this share of a whole cycle's measured heat, which includes the film's condensation: 72% for Al₂O₃. RPBE has no dispersion term, so can put a state that dispersion binds, as it does a large adsorbed molecule, far too high. The methods' agreement is therefore also counted without it."], "members": [{"member": "Br", "note": "Its own record lists a doubt. Its saddle is very loose, or another motion's.", "r²SCAN+rVV10": 0.61, "HSE06-D3(BJ)": 0.66, "rev-vdW-DF2": 0.49, "RPBE": 0.36, "ωB97M-V": 0.55}, {"member": "Cl", "note": "Only a part of the step has a saddle."}, {"member": "Et", "r²SCAN+rVV10": 0.65, "HSE06-D3(BJ)": 0.79, "rev-vdW-DF2": 0.72, "RPBE": 1.02, "ωB97M-V": 0.77}, {"member": "Me", "r²SCAN+rVV10": 0.51, "HSE06-D3(BJ)": 0.62, "rev-vdW-DF2": 0.58, "RPBE": 0.74, "ωB97M-V": 0.63}, {"member": "OiPr", "r²SCAN+rVV10": 0.38, "HSE06-D3(BJ)": 0.4, "rev-vdW-DF2": 0.37, "RPBE": 0.36, "ωB97M-V": 0.45}], "agreement": {"margin": 0.03, "all methods but RPBE": {"on_each_member's_sign": {"agree": 4, "disagree": 0}, "on_each_pair's_order": {"agree": 5, "disagree": 1}}, "all methods": {"on_each_member's_sign": {"agree": 4, "disagree": 0}, "on_each_pair's_order": {"agree": 4, "disagree": 1, "too_close_to_tell": 1}}, "HSE06-D3(BJ) against r²SCAN+rVV10": {"on_each_member's_sign": {"agree": 4, "disagree": 0}, "on_each_pair's_order": {"agree": 6, "disagree": 0}, "mean_difference": 0.08, "mean_absolute_difference_as_percent_of_the_mean_size": 14.9, "mean_absolute_difference_in_changes_between_members_as_percent_of_their_mean_size": 46.2}, "rev-vdW-DF2 against r²SCAN+rVV10": {"on_each_member's_sign": {"agree": 4, "disagree": 0}, "on_each_pair's_order": {"agree": 5, "disagree": 1}, "mean_difference": 0.0025, "mean_absolute_difference_as_percent_of_the_mean_size": 12.6, "mean_absolute_difference_in_changes_between_members_as_percent_of_their_mean_size": 71.4}, "ωB97M-V against r²SCAN+rVV10": {"on_each_member's_sign": {"agree": 4, "disagree": 0}, "on_each_pair's_order": {"agree": 5, "disagree": 1}, "mean_difference": 0.0625, "mean_absolute_difference_as_percent_of_the_mean_size": 17.2, "mean_absolute_difference_in_changes_between_members_as_percent_of_their_mean_size": 64.8}, "RPBE against r²SCAN+rVV10": {"on_each_member's_sign": {"agree": 4, "disagree": 0}, "on_each_pair's_order": {"agree": 4, "disagree": 1, "too_close_to_tell": 1}, "mean_difference": 0.0825, "mean_absolute_difference_as_percent_of_the_mean_size": 40.5, "mean_absolute_difference_in_changes_between_members_as_percent_of_their_mean_size": 231.9}}}, {"quantity": "the largest rise on the whole way from the reactants to the products, any desorption included, in eV", "methods_and_checks": ["Plane-wave PAW DFT on slabs in the DFT code, with no zero-point terms. A learned potential proposed the structures, r²SCAN+rVV10 converged them, and any other method is a single point on those. This sort of step missed our check against measurements. Against 4 measured apparent activation energies, of silanes with silica's OH and of water with Al–CH₃, with zero-point terms added, r²SCAN+rVV10 was off by 0.27 eV on average (31% of their mean size), and too low in 2. On the same structures the error was 0.26 eV (30%) in HSE06-D3(BJ), 0.28 eV (33%) in rev-vdW-DF2, 0.48 eV (56%) in RPBE. Of 5 differences over 0.3 eV between those cases, r²SCAN+rVV10 had the right sign in 3, and was off by 0.45 eV (55%) on average. One reference was measured in supercritical CO₂, and one is our slope through two measured rates. No barrier of a metal precursor, or on a nitride, was checked. As a rough test of energies, one molecule's ligand exchanges in r²SCAN+rVV10 released this share of a whole cycle's measured heat, which includes the film's condensation: 72% for Al₂O₃. RPBE has no dispersion term, so can put a state that dispersion binds, as it does a large adsorbed molecule, far too high. The methods' agreement is therefore also counted without it."], "members": [{"member": "Br", "note": "Its own record lists a doubt.", "r²SCAN+rVV10": 1.04, "HSE06-D3(BJ)": 1.12, "rev-vdW-DF2": 0.89, "RPBE": 0.43, "ωB97M-V": 0.96}, {"member": "Cl", "note": "Its own record lists a doubt.", "r²SCAN+rVV10": 1.0, "HSE06-D3(BJ)": 0.99, "rev-vdW-DF2": 0.88, "RPBE": 0.36, "ωB97M-V": 0.95}, {"member": "Et", "r²SCAN+rVV10": 0.65, "HSE06-D3(BJ)": 0.79, "rev-vdW-DF2": 0.72, "RPBE": 1.02, "ωB97M-V": 0.77}, {"member": "Me", "r²SCAN+rVV10": 0.51, "HSE06-D3(BJ)": 0.62, "rev-vdW-DF2": 0.58, "RPBE": 0.74, "ωB97M-V": 0.63}, {"member": "OiPr", "r²SCAN+rVV10": 0.87, "HSE06-D3(BJ)": 0.79, "rev-vdW-DF2": 0.77, "RPBE": 0.36, "ωB97M-V": 0.86}], "agreement": {"margin": 0.03, "all methods but RPBE": {"on_each_member's_sign": {"agree": 5, "disagree": 0}, "on_each_pair's_order": {"agree": 8, "disagree": 0, "too_close_to_tell": 2}}, "all methods": {"on_each_member's_sign": {"agree": 5, "disagree": 0}, "on_each_pair's_order": {"agree": 2, "disagree": 6, "too_close_to_tell": 2}}, "HSE06-D3(BJ) against r²SCAN+rVV10": {"on_each_member's_sign": {"agree": 5, "disagree": 0}, "on_each_pair's_order": {"agree": 9, "disagree": 0, "too_close_to_tell": 1}, "mean_difference": 0.048, "mean_absolute_difference_as_percent_of_the_mean_size": 10.3, "mean_absolute_difference_in_changes_between_members_as_percent_of_their_mean_size": 39.7}, "rev-vdW-DF2 against r²SCAN+rVV10": {"on_each_member's_sign": {"agree": 5, "disagree": 0}, "on_each_pair's_order": {"agree": 9, "disagree": 0, "too_close_to_tell": 1}, "mean_difference": -0.046, "mean_absolute_difference_as_percent_of_the_mean_size": 12.5, "mean_absolute_difference_in_changes_between_members_as_percent_of_their_mean_size": 44.7}, "ωB97M-V against r²SCAN+rVV10": {"on_each_member's_sign": {"agree": 5, "disagree": 0}, "on_each_pair's_order": {"agree": 9, "disagree": 0, "too_close_to_tell": 1}, "mean_difference": 0.02, "mean_absolute_difference_as_percent_of_the_mean_size": 9.3, "mean_absolute_difference_in_changes_between_members_as_percent_of_their_mean_size": 40.4}, "RPBE against r²SCAN+rVV10": {"on_each_member's_sign": {"agree": 5, "disagree": 0}, "on_each_pair's_order": {"agree": 3, "disagree": 6, "too_close_to_tell": 1}, "mean_difference": -0.232, "mean_absolute_difference_as_percent_of_the_mean_size": 58.0, "mean_absolute_difference_in_changes_between_members_as_percent_of_their_mean_size": 202.8}}}, {"quantity": "the saddle's energy from the gas, in eV", "methods_and_checks": ["Plane-wave PAW DFT on slabs in the DFT code, with no zero-point terms. A learned potential proposed the structures, r²SCAN+rVV10 converged them, and any other method is a single point on those. This sort of step missed our check against measurements. Against 4 measured apparent activation energies, of silanes with silica's OH and of water with Al–CH₃, with zero-point terms added, r²SCAN+rVV10 was off by 0.27 eV on average (31% of their mean size), and too low in 2. On the same structures the error was 0.26 eV (30%) in HSE06-D3(BJ), 0.28 eV (33%) in rev-vdW-DF2, 0.48 eV (56%) in RPBE. Of 5 differences over 0.3 eV between those cases, r²SCAN+rVV10 had the right sign in 3, and was off by 0.45 eV (55%) on average. One reference was measured in supercritical CO₂, and one is our slope through two measured rates. No barrier of a metal precursor, or on a nitride, was checked. As a rough test of energies, one molecule's ligand exchanges in r²SCAN+rVV10 released this share of a whole cycle's measured heat, which includes the film's condensation: 72% for Al₂O₃. RPBE has no dispersion term, so can put a state that dispersion binds, as it does a large adsorbed molecule, far too high. The methods' agreement is therefore also counted without it."], "members": [{"member": "Br", "note": "Its own record lists a doubt. Its saddle is very loose, or another motion's.", "r²SCAN+rVV10": -0.22, "HSE06-D3(BJ)": -0.09, "rev-vdW-DF2": -0.2, "RPBE": 0.11, "ωB97M-V": -0.19}, {"member": "Cl", "note": "Only a part of the step has a saddle."}, {"member": "Et", "r²SCAN+rVV10": -0.05, "HSE06-D3(BJ)": 0.13, "rev-vdW-DF2": 0.07, "RPBE": 0.75, "ωB97M-V": 0.13}, {"member": "Me", "r²SCAN+rVV10": -0.2, "HSE06-D3(BJ)": -0.05, "rev-vdW-DF2": -0.08, "RPBE": 0.47, "ωB97M-V": -0.02}, {"member": "OiPr", "r²SCAN+rVV10": -0.37, "HSE06-D3(BJ)": -0.22, "rev-vdW-DF2": -0.28, "RPBE": 0.23, "ωB97M-V": -0.24}], "agreement": {"margin": 0.03, "all methods but RPBE": {"on_each_member's_sign": {"agree": 2, "disagree": 1, "too_close_to_tell": 1}, "on_each_pair's_order": {"agree": 5, "disagree": 0, "too_close_to_tell": 1}}, "all methods": {"on_each_member's_sign": {"agree": 0, "disagree": 4}, "on_each_pair's_order": {"agree": 4, "disagree": 1, "too_close_to_tell": 1}}, "HSE06-D3(BJ) against r²SCAN+rVV10": {"on_each_member's_sign": {"agree": 3, "disagree": 1}, "on_each_pair's_order": {"agree": 5, "disagree": 0, "too_close_to_tell": 1}, "mean_difference": 0.152, "mean_absolute_difference_as_percent_of_the_mean_size": 72.6, "mean_absolute_difference_in_changes_between_members_as_percent_of_their_mean_size": 15.3}, "rev-vdW-DF2 against r²SCAN+rVV10": {"on_each_member's_sign": {"agree": 3, "disagree": 1}, "on_each_pair's_order": {"agree": 5, "disagree": 0, "too_close_to_tell": 1}, "mean_difference": 0.0875, "mean_absolute_difference_as_percent_of_the_mean_size": 41.7, "mean_absolute_difference_in_changes_between_members_as_percent_of_their_mean_size": 33.7}, "ωB97M-V against r²SCAN+rVV10": {"on_each_member's_sign": {"agree": 2, "disagree": 1, "too_close_to_tell": 1}, "on_each_pair's_order": {"agree": 5, "disagree": 0, "too_close_to_tell": 1}, "mean_difference": 0.13, "mean_absolute_difference_as_percent_of_the_mean_size": 61.9, "mean_absolute_difference_in_changes_between_members_as_percent_of_their_mean_size": 51.0}, "RPBE against r²SCAN+rVV10": {"on_each_member's_sign": {"agree": 0, "disagree": 4}, "on_each_pair's_order": {"agree": 4, "disagree": 1, "too_close_to_tell": 1}, "mean_difference": 0.6, "mean_absolute_difference_as_percent_of_the_mean_size": 285.7, "mean_absolute_difference_in_changes_between_members_as_percent_of_their_mean_size": 151.0}}}, {"quantity": "the adsorption energy, in eV", "methods_and_checks": ["Plane-wave PAW DFT on slabs in the DFT code, with no zero-point terms. A learned potential proposed the structures, r²SCAN+rVV10 converged them, and any other method is a single point on those. This sort of step missed our check against measurements. Against 4 measured apparent activation energies, of silanes with silica's OH and of water with Al–CH₃, with zero-point terms added, r²SCAN+rVV10 was off by 0.27 eV on average (31% of their mean size), and too low in 2. On the same structures the error was 0.26 eV (30%) in HSE06-D3(BJ), 0.28 eV (33%) in rev-vdW-DF2, 0.48 eV (56%) in RPBE. Of 5 differences over 0.3 eV between those cases, r²SCAN+rVV10 had the right sign in 3, and was off by 0.45 eV (55%) on average. One reference was measured in supercritical CO₂, and one is our slope through two measured rates. No barrier of a metal precursor, or on a nitride, was checked. As a rough test of energies, one molecule's ligand exchanges in r²SCAN+rVV10 released this share of a whole cycle's measured heat, which includes the film's condensation: 72% for Al₂O₃. RPBE has no dispersion term, so can put a state that dispersion binds, as it does a large adsorbed molecule, far too high. The methods' agreement is therefore also counted without it."], "members": [{"member": "Br", "note": "Its own record lists a doubt. In its adsorbed state a bond of the surface's own has already changed.", "r²SCAN+rVV10": -0.84, "HSE06-D3(BJ)": -0.75, "rev-vdW-DF2": -0.69, "RPBE": -0.25, "ωB97M-V": -0.74}, {"member": "Cl", "note": "Its own record lists a doubt.", "r²SCAN+rVV10": -0.79, "HSE06-D3(BJ)": -0.67, "rev-vdW-DF2": -0.67, "RPBE": -0.15, "ωB97M-V": -0.73}, {"member": "Et", "r²SCAN+rVV10": -0.7, "HSE06-D3(BJ)": -0.66, "rev-vdW-DF2": -0.66, "RPBE": -0.28, "ωB97M-V": -0.65}, {"member": "Me", "r²SCAN+rVV10": -0.71, "HSE06-D3(BJ)": -0.67, "rev-vdW-DF2": -0.66, "RPBE": -0.27, "ωB97M-V": -0.65}, {"member": "OiPr", "r²SCAN+rVV10": -0.75, "HSE06-D3(BJ)": -0.62, "rev-vdW-DF2": -0.65, "RPBE": -0.13, "ωB97M-V": -0.69}], "agreement": {"margin": 0.03, "all methods but RPBE": {"on_each_member's_sign": {"agree": 5, "disagree": 0}, "on_each_pair's_order": {"agree": 1, "disagree": 2, "too_close_to_tell": 7}}, "all methods": {"on_each_member's_sign": {"agree": 5, "disagree": 0}, "on_each_pair's_order": {"agree": 1, "disagree": 4, "too_close_to_tell": 5}}, "HSE06-D3(BJ) against r²SCAN+rVV10": {"on_each_member's_sign": {"agree": 5, "disagree": 0}, "on_each_pair's_order": {"agree": 5, "disagree": 2, "too_close_to_tell": 3}, "mean_difference": 0.084, "mean_absolute_difference_as_percent_of_the_mean_size": 11.1, "mean_absolute_difference_in_changes_between_members_as_percent_of_their_mean_size": 72.2}, "rev-vdW-DF2 against r²SCAN+rVV10": {"on_each_member's_sign": {"agree": 5, "disagree": 0}, "on_each_pair's_order": {"agree": 1, "disagree": 0, "too_close_to_tell": 9}, "mean_difference": 0.092, "mean_absolute_difference_as_percent_of_the_mean_size": 12.1, "mean_absolute_difference_in_changes_between_members_as_percent_of_their_mean_size": 80.6}, "ωB97M-V against r²SCAN+rVV10": {"on_each_member's_sign": {"agree": 5, "disagree": 0}, "on_each_pair's_order": {"agree": 8, "disagree": 0, "too_close_to_tell": 2}, "mean_difference": 0.066, "mean_absolute_difference_as_percent_of_the_mean_size": 8.7, "mean_absolute_difference_in_changes_between_members_as_percent_of_their_mean_size": 27.8}, "RPBE against r²SCAN+rVV10": {"on_each_member's_sign": {"agree": 5, "disagree": 0}, "on_each_pair's_order": {"agree": 2, "disagree": 4, "too_close_to_tell": 4}, "mean_difference": 0.542, "mean_absolute_difference_as_percent_of_the_mean_size": 71.5, "mean_absolute_difference_in_changes_between_members_as_percent_of_their_mean_size": 172.2}}}, {"quantity": "the reaction energy, in eV", "methods_and_checks": ["Plane-wave PAW DFT on slabs in the DFT code, with no zero-point terms. A learned potential proposed the structures, r²SCAN+rVV10 converged them, and any other method is a single point on those. This sort of step missed our check against measurements. Against 4 measured apparent activation energies, of silanes with silica's OH and of water with Al–CH₃, with zero-point terms added, r²SCAN+rVV10 was off by 0.27 eV on average (31% of their mean size), and too low in 2. On the same structures the error was 0.26 eV (30%) in HSE06-D3(BJ), 0.28 eV (33%) in rev-vdW-DF2, 0.48 eV (56%) in RPBE. Of 5 differences over 0.3 eV between those cases, r²SCAN+rVV10 had the right sign in 3, and was off by 0.45 eV (55%) on average. One reference was measured in supercritical CO₂, and one is our slope through two measured rates. No barrier of a metal precursor, or on a nitride, was checked. As a rough test of energies, one molecule's ligand exchanges in r²SCAN+rVV10 released this share of a whole cycle's measured heat, which includes the film's condensation: 72% for Al₂O₃. RPBE has no dispersion term, so can put a state that dispersion binds, as it does a large adsorbed molecule, far too high. The methods' agreement is therefore also counted without it."], "members": [{"member": "Br", "note": "Its own record lists a doubt.", "r²SCAN+rVV10": 0.2, "HSE06-D3(BJ)": 0.37, "rev-vdW-DF2": 0.19, "RPBE": 0.18, "ωB97M-V": 0.22}, {"member": "Cl", "note": "Its own record lists a doubt.", "r²SCAN+rVV10": 0.21, "HSE06-D3(BJ)": 0.32, "rev-vdW-DF2": 0.21, "RPBE": 0.21, "ωB97M-V": 0.23}, {"member": "Et", "r²SCAN+rVV10": -1.81, "HSE06-D3(BJ)": -1.67, "rev-vdW-DF2": -1.73, "RPBE": -1.89, "ωB97M-V": -1.74}, {"member": "Me", "r²SCAN+rVV10": -1.84, "HSE06-D3(BJ)": -1.72, "rev-vdW-DF2": -1.77, "RPBE": -1.72, "ωB97M-V": -1.79}, {"member": "OiPr", "r²SCAN+rVV10": 0.04, "HSE06-D3(BJ)": 0.09, "rev-vdW-DF2": 0.04, "RPBE": -0.42, "ωB97M-V": 0.09}], "agreement": {"margin": 0.03, "all methods but RPBE": {"on_each_member's_sign": {"agree": 5, "disagree": 0}, "on_each_pair's_order": {"agree": 8, "disagree": 0, "too_close_to_tell": 2}}, "all methods": {"on_each_member's_sign": {"agree": 4, "disagree": 1}, "on_each_pair's_order": {"agree": 8, "disagree": 1, "too_close_to_tell": 1}}, "HSE06-D3(BJ) against r²SCAN+rVV10": {"on_each_member's_sign": {"agree": 5, "disagree": 0}, "on_each_pair's_order": {"agree": 8, "disagree": 0, "too_close_to_tell": 2}, "mean_difference": 0.118, "mean_absolute_difference_as_percent_of_the_mean_size": 14.4, "mean_absolute_difference_in_changes_between_members_as_percent_of_their_mean_size": 4.4}, "rev-vdW-DF2 against r²SCAN+rVV10": {"on_each_member's_sign": {"agree": 5, "disagree": 0}, "on_each_pair's_order": {"agree": 8, "disagree": 0, "too_close_to_tell": 2}, "mean_difference": 0.028, "mean_absolute_difference_as_percent_of_the_mean_size": 3.9, "mean_absolute_difference_in_changes_between_members_as_percent_of_their_mean_size": 4.1}, "ωB97M-V against r²SCAN+rVV10": {"on_each_member's_sign": {"agree": 5, "disagree": 0}, "on_each_pair's_order": {"agree": 8, "disagree": 0, "too_close_to_tell": 2}, "mean_difference": 0.042, "mean_absolute_difference_as_percent_of_the_mean_size": 5.1, "mean_absolute_difference_in_changes_between_members_as_percent_of_their_mean_size": 2.1}, "RPBE against r²SCAN+rVV10": {"on_each_member's_sign": {"agree": 4, "disagree": 1}, "on_each_pair's_order": {"agree": 8, "disagree": 0, "too_close_to_tell": 2}, "mean_difference": -0.088, "mean_absolute_difference_as_percent_of_the_mean_size": 16.6, "mean_absolute_difference_in_changes_between_members_as_percent_of_their_mean_size": 20.3}}}]}